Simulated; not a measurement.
{"formula": "SrYSi4N7", "space_group": "P6_3mc", "property": "pair of antisites", "of": {"defect": "two of Si, Sr and Y on each other's sites", "charge": 0}, "method": {"name": "r²SCAN supercell, relaxed in a fixed cell", "program": "dft", "known_error": "It wasn't checked against measurement; in our tests larger cells changed it by up to 0.52 eV, and may change it by more where the two atoms aren't neighbours or leave their sites."}, "notes": ["Only the neutral defect was calculated, though in a crystal with a gap a charged one may cost less.", "The remaining notes are on the crystal's structure and ground state.", "The gap in r²SCAN is typically 20 to 30% too narrow, by our tests."], "caution": "Some of these results are doubtful; see the notes after them.", "values": {"energy_to_exchange_two_nearby_atoms_eV": null}, "structure": {"cell": {"a": 6.017, "c": 9.812}, "sites": [["Sr", "2b", "1/3", "2/3", 0], ["Y", "2b", "1/3", "2/3", 0.3696], ["Si", "2a", 0, 0, 0.4463], ["Si", "6c", 0.1738, 0.8262, 0.6791], ["N", "2a", 0, 0, 0.2556], ["N", "6c", 0.1527, 0.8473, 0.5065], ["N", "6c", 0.4882, 0.5118, 0.7309]], "relaxed_in": "r²SCAN", "starting_structure": "a calculated one from the Materials Project"}, "ground_state": {"method": "r²SCAN", "program": "dft", "energy_above_hull_meV_per_atom": 0, "magnetic_order": "none"}, "notes_on_the_results": {"notes": ["Its energy isn't settled. One Sr lies 6.0 Å away, about as far as the supercell reaches, yet its bond to one N, which is 5.0 Å from the defect, goes from 3.10 to 3.39 Å. So the distortion may be that of the defect and its copies together, and a lone one's may differ. In a supercell of 78 atoms that repeats every 10.4 Å, the calculation gave 2.93 eV for the exchange of Sr–Y (3.70 Å). A lone swap's energy in this crystal may be very different, so nothing here counts as a value. A learned potential (PET-OMat) gave DFT its first guess."]}, "run_times": {"this_property": ["The learned potential PET-OMat, relaxations of a supercell with an antisite pair (78 atoms, 8 defect positions): 3.8 min on 16 vCPUs (AMD EPYC).", "r²SCAN relaxation in a fixed cell, 5 runs (78 atoms, 9 k-points): from 17 s (5 steps) to 34 s (7 steps) on 16 vCPUs (AMD EPYC), summing to 2.1 min.", "r²SCAN single point, 12 runs (78 atoms): from 14 s to 40 s (both of those: 25 k-points) on 16 vCPUs (AMD EPYC), summing to 5.3 min.", "r²SCAN single point, 2 runs (26 atoms): 10 s (3×3×3 k-mesh) and 11 s (75 k-points) on 4 vCPUs (AMD EPYC).", "Together these used 3.0 vCPU-hours.", "Its runs, timed or not, include those on the perfect crystal."]}}